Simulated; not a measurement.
{"formula": "PaO2Br", "space_group": "Cmcm", "property": "band gap", "method": {"name": "HSE06, without phonons or spin–orbit coupling, but for the values that name the coupling", "program": "dft", "known_error": "In our three tests on gaps that end in an empty f level, HSE06 without spin–orbit coupling lay 0 to 1.1 eV above the measured optical gap."}, "notes": ["HSE06's band edges were sought on its k-mesh, at points where the ground state's bands lie at or near their edges, and where its own levels pointed to a narrower gap. So a place that symmetry doesn't fix is usually taken from those bands, and is only rough.", "The change that spin–orbit coupling makes to the gap is from HSE06 made self-consistent with it.", "Coordinates of k are in the reciprocal axes of the conventional cell.", "The remaining notes are on the crystal's structure and ground state.", "Few compounds of Pa have been made, so a missing competing phase is likelier than usual."], "structure": {"cell": {"a": 4.165, "b": 20.243, "c": 4.037}, "sites": [["Pa", "4c", 0, 0.0783, 0.25], ["O", "4c", 0, 0.5787, 0.25], ["O", "4c", 0, 0.9642, 0.25], ["Br", "4c", 0, 0.8136, 0.25]], "relaxed_in": "r²SCAN+rVV10", "starting_structure": "a guess, made by putting other elements into another crystal's structure, and relaxing or resizing it with learned potentials"}, "values": {"band_gap_eV": 3.84, "gap_type": "indirect", "valence_top_at": "near k = (0.22, 0, 0)", "conduction_bottom_at": "zone-boundary point k = (0.5, 0.5, 0)", "least_direct_gap_eV": 3.89, "least_direct_gap_at": "near k = (0.25, 0, 0)", "band_gap_with_spin_orbit_eV": 3.48, "least_direct_gap_with_spin_orbit_eV": 3.59}, "ground_state": {"method": "r²SCAN+rVV10", "program": "dft", "energy_above_hull_meV_per_atom": 0, "band_gap_eV": 2.61, "band_gap_with_spin_orbit_eV": 2.25, "magnetic_order": "none"}, "run_times": {"this_property": ["HSE06 single point with band energies, 2 runs (8 atoms): 27 s (20 k-points, bands at 4 k-points) and 48 s (60 k-points, bands at 5 k-points) on 16 vCPUs (AMD EPYC).", "HSE06+SOC single point with band energies (8 atoms, 20 k-points, bands at 4 k-points): 2.2 min on 16 vCPUs (AMD EPYC).", "Together these used 55 vCPU-minutes."]}}